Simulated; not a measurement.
{"formula": "VCoGe", "space_group": "F-43m", "property": "effective masses", "method": {"name": "r²SCAN without spin–orbit coupling or phonons, as the bare bands' conductivity masses, averaged over each edge's carriers at 300 K", "program": "The DFT code and BoltzTraP2 26.3.1", "known_error": "We have no test on the edges of a gap that may lie between d levels, whose masses depend strongly on the functional."}, "notes": ["The distance to the next band is the least at one k-point, among the states within 0.1 eV of the edge.", "Spin–orbit coupling splits a degenerate valence top, and in our tests on nine cubic crystals made the holes' density-of-states mass 1.8 times lighter.", "The remaining notes are on the crystal's structure and ground state.", "In an intermetallic compound, boride, carbide or silicide of a transition metal, the gap in r²SCAN can be too wide as well as too narrow."], "caution": "Some of these results are doubtful; see the notes after them.", "structure": {"cell": {"a": 5.469}, "sites": [["V", "4a", 0, 0, 0], ["Co", "4c", 0.25, 0.25, 0.25], ["Ge", "4b", 0.5, 0.5, 0.5]], "relaxed_in": "r²SCAN", "starting_structure": "a calculated one from the Open Quantum Materials Database"}, "values": {"electron_mass_mₑ": 0.5, "electron_density_of_states_mass_mₑ": 1.2, "effective_density_of_conduction_states_at_300_K_per_cm3": 3.2e+19, "conduction_bottom_at": "X", "distance_to_the_next_conduction_band_eV": 0.27, "hole_mass_mₑ": 1.5, "hole_density_of_states_mass_mₑ": 6.4, "effective_density_of_valence_states_at_300_K_per_cm3": 4.1e+20, "valence_top_at": "L", "distance_to_the_next_valence_band_eV": 0.0}, "ground_state": {"method": "r²SCAN", "program": "dft", "energy_above_hull_meV_per_atom": 0, "magnetic_order": "none"}, "notes_on_the_results": {"notes": ["Two bands meet at the valence top.", "The gap of these bands, 0.93 eV, is well under HSE06's with spin–orbit coupling, 1.60, but HSE06 can overstate the gaps of such compounds, so either may be the nearer."]}, "run_times": {"this_property": ["r²SCAN single point with band energies, 6 runs (3 atoms, 8×8×8 k-mesh): from 6 s (bands at 56 k-points) to 10 s (bands at 320 k-points) on 4 vCPUs (AMD EPYC), summing to 51 s.", "BoltzTraP2, band interpolation and Boltzmann transport (3 atoms, 5 bands, 572 irreducible k-points): 57 s on 4 vCPUs (Intel Xeon).", "Together these used 7.2 vCPU-minutes."]}}